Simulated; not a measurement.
{"formula": "Cs2NiH6", "space_group": "Fm-3m", "property": "spin–orbit splittings at the band edges", "method": {"name": "r²SCAN with spin–orbit coupling", "program": "dft", "known_error": "In our tests on 11 semiconductors with no atom heavier than tellurium, r²SCAN's split-off energies were typically 5% under the measured ones (in Carrier and Wei, arXiv:cond-mat/0403409), while its gaps are usually too narrow, and its spin splittings have had only one test against measurement (Sakano et al., arXiv:1205.3005)."}, "notes": ["The bands, and so the gap, were made self-consistent with spin–orbit coupling, with no atom moved.", "The crystal has an inversion, which with time reversal keeps every level twofold, so no band's spins are split.", "The remaining notes are on the crystal's structure and ground state.", "The gap in r²SCAN is typically 20 to 30% too narrow, by our tests."], "values": {"r²SCAN_gap_without_the_coupling_eV": 3.75, "r²SCAN_gap_with_the_coupling_eV": 3.67, "valence_top_at": "Γ", "conduction_bottom_at": "X", "valence_split_off_energy_eV": 0.12, "valence_spin_splitting_meV": 0, "valence_spin_splitting_coefficient_α_eV_Å": 0, "conduction_spin_splitting_meV": 0, "conduction_spin_splitting_coefficient_α_eV_Å": 0}, "structure": {"cell": {"a": 8.78}, "sites": [["Cs", "8c", 0.25, 0.25, 0.25], ["Ni", "4a", 0, 0, 0], ["H", "24e", 0.1708, 0, 0]], "relaxed_in": "r²SCAN", "starting_structure": "a calculated one from the Alexandria database"}, "ground_state": {"method": "r²SCAN", "program": "dft", "energy_above_hull_meV_per_atom": 0, "magnetic_order": "none"}, "notes_on_the_results": {"notes": ["Without the coupling, the valence edge at Γ is a threefold level. With it, the edge there is twofold, counting spins, and a fourfold level lies 121 meV lower, which is the split-off energy. The coupling has the reverse of its sign in p orbitals, so papers often give this energy a minus sign.", "Without the coupling, the conduction edge isn't a threefold level that lies clear of the other bands, so it gets no split-off energy."]}, "run_times": {"this_property": ["r²SCAN+SOC single point with band energies (9 atoms, 4×4×4 k-mesh, with a search for the band edges over many further k-points): 10 s on 16 vCPUs (Intel Xeon)."]}}